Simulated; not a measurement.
{"formula": "SnF3", "space_group": "Fm-3m", "property": "band gap", "method": {"name": "HSE06, without phonons or spin–orbit coupling, but for the values that name the coupling", "program": "dft", "known_error": "In our tests on ten ionic halides to which it gave 4 to 6 eV, HSE06 was 1.1 to 2.6 eV narrower than the measured band gap."}, "notes": ["The change that spin–orbit coupling makes to the gap is from HSE06 made self-consistent with it.", "The remaining notes are on the crystal's structure and ground state.", "A real form can lie above another if it is made at high pressure or temperature. DFT can also misrank two forms, as r²SCAN puts rutile above anatase, and hcp Co above bcc."], "caution": "The crystal's structure or ground state is in some doubt; see the notes after the results.", "structure": {"cell": {"a": 8.702}, "sites": [["Sn", "4a", 0, 0, 0], ["Sn", "4b", 0.5, 0.5, 0.5], ["F", "24e", 0.2274, 0, 0]], "relaxed_in": "r²SCAN", "starting_structure": "a calculated one from the Materials Project"}, "values": {"band_gap_eV": 4.13, "gap_type": "indirect", "valence_top_at": "X", "conduction_bottom_at": "L", "least_direct_gap_eV": 4.7, "least_direct_gap_at": "L", "band_gap_with_spin_orbit_eV": 4.12, "least_direct_gap_with_spin_orbit_eV": 4.68}, "ground_state": {"method": "r²SCAN", "program": "dft", "energy_above_hull_meV_per_atom": 36, "band_gap_eV": 3.38, "band_gap_with_spin_orbit_eV": 3.36, "magnetic_order": "none"}, "notes_on_the_results": {"notes": ["The remaining notes are on the crystal's structure and ground state.", "The crystal lies 36 meV per atom above another structure of this formula, one built by analogy with a form of SnGeF₆, in space group C2/c."]}, "run_times": {"this_property": ["HSE06 single point with band energies, 2 runs (8 atoms, 3×3×3 k-mesh, bands at 2 k-points): 7 to 14 s each on 16 vCPUs.", "HSE06+SOC single point with band energies (8 atoms, 3×3×3 k-mesh, bands at 2 k-points): 78 s on 16 vCPUs (AMD EPYC).", "Together these used 26 vCPU-minutes."]}}